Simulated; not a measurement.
{"what": "Modifying a surface, as before an etch: added I, on bare Si(100), with buckled dimers (p(2×2))", "coverage": "12 I atoms in the cell, which is 10.2 per nm², or 3/2 for each (1×1) cell of the unreconstructed face", "series": "The coverage changes, through 2, 4, 6, 8, 10, 12 and 16 in the cell.", "method": "Plane-wave PAW DFT in our DFT code, with a smooth cutoff centred on 570 eV, a Γ-centred 3×3 mesh, a dipole correction, and Gaussian smearing of 0.02 eV, extrapolated to zero. Slabs and gases were relaxed in r²SCAN+rVV10. RPBE, rev-vdW-DF2 and HSE06 are single points on the r²SCAN+rVV10 structures and lattice, and of those only rev-vdW-DF2 has dispersion. The cell keeps the untreated lattice, so a modified layer can be strained. Energies have no zero-point, thermal or spin–orbit terms, and none is a barrier. Each slab's energy had a search for lower electronic states, spin-polarised ones included (a lighter one in HSE06). Each gas is the lowest of a few shapes, in each functional's own lowest spin, which needn't be the measured ground state.", "starting_surface": "H₁₆Si₅₆, over 118.2 Å². The slab was cut from the bulk crystal, with 7 atomic layers and an H-capped back. The lowest 2 layers and their H are held. The p(2×2) buckling stands in for the real face's closely related c(4×2).", "search": "Basin hopping with short anneals, on the learned potentials PET-MAD-XS and PET-MAD-S (1.6), which have no spin, tried 9,946 structures, with the added atoms on the surface, in its bonds and beneath it. From the lowest, 200 more were tried on another learned potential. In at least one round the lowest there didn't count, as part of its layer had come off or stood too high. The lowest structures on like materials, at a neighbouring coverage (after a further search) and with other added elements were also tried here, first on a learned potential. The surface's own atoms could move, but none was added or lost. A structure didn't count if a molecule had come off, if two like added atoms had bonded, if one lay among the held atoms, or if it stood over 6 Å above the starting top. DFT calculated 20 of them and relaxed 7, with PET-MAD-S choosing the optimiser's steps. The lowest in this cell needn't be the real surface's form, nor one that it can reach.", "known_errors": "This kind's check against measurements passed for structures, and missed for energies and levels. In r²SCAN+rVV10, 25 bond lengths of adatoms on metals, Si and Ge were off by a mean 1.3% (0.03 Å), and the commonest site was right in all 30 layers, though for I on Ni(100) the lowest structure was a rebuilt one, and not the measured overlayer. It overbound H, O, Cl and I on metals by a mean 12% of the bond to the free atom (0.41 eV in 14 cases, against a mark of 8%), and by 28% in the four with a halogen. On those 14, rev-vdW-DF2 erred by 12% and RPBE by 5%. They take the lowest calculated coverage, which can be below the measured one. In r²SCAN+rVV10, eight changes of a work function, ionisation energy or electron affinity were off by a mean 38% (0.51 eV, against a mark of 25%), and 11 of 12 measured signs were right. The largest error was 87% (2.6 eV), for O on diamond, where the search found a rebuilt layer that the real surface needn't have. No binding energy was checked on a semiconductor. Against nine measured enthalpies of reactions among main-group gases, the bare electronic energies were off by a mean 2% (0.16 eV) in r²SCAN+rVV10, 8% in RPBE, 5% in rev-vdW-DF2 and 2% in HSE06. Against four of tungsten's fluorides, which also lack spin–orbit coupling, r²SCAN+rVV10 overbound by a mean 7% (0.9 eV). Removal energies haven't been checked against measurements, and aren't etch rates. They can jump by several eV between coverages, with how well the hole heals. Of about 1,600 whose remaining atoms another calculation also reached, a fifth were over 10% lower with the rest in its lowest known form. RPBE's removal energies can be far below the others'. In one test each on Si, TiN and HfO₂, relaxing the slabs in RPBE at its own volume raised them by 1, 5 and 19% (up to 0.65 eV), which closed under a fifth of that difference. A second search, twice as hard and from another seed, ended over 0.05 eV a cell above or below the first in 3 of 78 plain overlayers, and in 33 of 76 rebuilt layers. Those 33 differed by a median 3% of the mean reaction energy (0.04 eV), and four by over 10%. On the same structures and one k-point, VASP differed from our DFT code by a mean 0.7% in both 173 reaction energies (0.01 eV) and 100 removal energies (0.03 eV). Lower structures can still have been missed. A rebuilt layer's shift of levels depends on the structure that its search ended in, which all the methods share. In 76 such layers a second search moved it by a mean 22% (0.24 eV) in r²SCAN+rVV10, and by up to 2 eV, with a change of sign. It moved 78 plain overlayers' shifts by a mean 4%, and seven of those by 0.05 to 0.5 eV.", "lowest_structure_in_r²SCAN+rVV10": "Back bonds broken in the cell: 6. Added atoms that lie beneath a neighbour: 0. Atoms other than H, N, O, S and halogens that lie over 1.2 Å from the starting places that they best match: 2 Si (up to 5.1 Å; 2 lifted by over 1.5 Å, and at most 3.6). New bonds among the surface's own atoms: 4 Si–Si.", "reaction_energies_eV (negative is downhill)": [{"reaction": "1/2 I₂(g) → I(surface)", "mean_from_the_starting_surface": {"r²SCAN+rVV10": -1.32, "RPBE": -0.75, "rev-vdW-DF2": -1.19, "HSE06": -1.04}, "methods_on_its_sign": "they agree", "mean_from_10_to_12_in_the_cell": {"r²SCAN+rVV10": -0.59, "RPBE": -0.17, "rev-vdW-DF2": -0.48, "HSE06": -0.31}}, {"reaction": "I(g) → I(surface)", "mean_from_the_starting_surface": {"r²SCAN+rVV10": -2.36, "RPBE": -1.74, "rev-vdW-DF2": -2.31, "HSE06": -2.08}, "methods_on_its_sign": "they agree"}, {"reaction": "HI(g) → I(surface) + 1/2 H₂(g)", "mean_from_the_starting_surface": {"r²SCAN+rVV10": -1.27, "RPBE": -0.71, "rev-vdW-DF2": -1.18, "HSE06": -0.96}, "methods_on_its_sign": "they agree"}], "taking_off_an_atom": {"about": "The energy to take one atom of the surface into the gas, alone or with ligands from within 5 Å. PET-MAD-S ranked up to 12 unlike atoms that have enough within that reach, mostly with only their own and the nearest others, and DFT relaxed what the easiest of those left behind. That had no further search, so each value is an upper bound on its reaction's energy in this cell. A lone atom was taken from a modified site. Bonds and moves are net changes, since a like atom can drop into the hole. Only these products were tried.", "from_this_surface": [{"leaves_as": "SiI₃(g)", "its_unpaired_electrons_in_r²SCAN+rVV10": 1, "energy_eV": {"r²SCAN+rVV10": 1.49, "RPBE": -0.35, "rev-vdW-DF2": 1.58, "HSE06": 0.61}, "methods_on_the_sign": "they disagree, though the two with dispersion agree", "bonds_cut": {"Si–Si": 1, "Si–I": 2}, "net_bonds_gained_by_the_rest": {"Si–I": 1}, "its_ligands": "It had 3 of its 3 ligands, but by the net change it left 1 of those behind, and took 1 from other atoms.", "atoms_tried": 5, "largest_move_of_the_rest_Å": 2.33}, {"leaves_as": "SiI₂(g)", "its_unpaired_electrons_in_r²SCAN+rVV10": 0, "energy_eV": {"r²SCAN+rVV10": 1.24, "RPBE": -0.22, "rev-vdW-DF2": 1.02, "HSE06": 0.5}, "methods_on_the_sign": "they disagree, though the two with dispersion agree", "bonds_cut": {"Si–Si": 1, "Si–I": 1}, "net_bonds_gained_by_the_rest": {"Si–I": 1}, "its_ligands": "It had 2 of its 2 ligands already.", "atoms_tried": 4, "largest_move_of_the_rest_Å": 2.4}, {"leaves_as": "SiI₄(g)", "its_unpaired_electrons_in_r²SCAN+rVV10": 0, "energy_eV": {"r²SCAN+rVV10": 1.37, "RPBE": -0.66, "rev-vdW-DF2": 1.36, "HSE06": 0.36}, "methods_on_the_sign": "they disagree, though the two with dispersion agree", "bonds_cut": {"Si–Si": 1, "Si–I": 1}, "its_ligands": "It had 3 of its 4 ligands, and took 1 from other atoms.", "atoms_tried": 4, "largest_move_of_the_rest_Å": 0.93, "with_the_rest_in_its_lowest_known_form": {"about": "Another calculation reached a lower structure of the remaining atoms, by taking SiI₂ off the surface with added I (10 in the cell). Getting there from this one may take several hops, which weren't calculated.", "energy_eV": {"r²SCAN+rVV10": -0.88, "RPBE": -2.59, "rev-vdW-DF2": -0.89, "HSE06": -2.01}}}], "from_the_starting_surface": [{"leaves_as": "Si(g)", "its_unpaired_electrons_in_r²SCAN+rVV10": 2, "energy_eV": {"r²SCAN+rVV10": 6.2, "RPBE": 5.56, "rev-vdW-DF2": 5.83, "HSE06": 6.2}, "methods_on_the_sign": "they agree", "bonds_cut": {"Si–Si": 3}, "atoms_tried": 4, "largest_move_of_the_rest_Å": 0.83}]}, "the_modified_layer": {"about": "All in r²SCAN+rVV10, as means over each group. For the surface's own atoms, two numbers are the values before and after the modification. Bonds are judged by distance. A back bond joins two of the starting surface's atoms, other than H and terminal groups, and counts as broken once it's 25% longer or another atom has gone into it. ICOHP (more negative for a stronger covalent bond, and not a bond energy) and the bond order ICOBI come from our DFT code's own, still provisional projection, and compare only between bonds of the same elements. Bader's charges are left out where their basins are in doubt. Löwdin's depend on the projection, and show only trends.", "added_atoms": [{"atoms": "12 I, bonded to 1 Si", "height_over_those_Å": 1.25, "Bader_charge_e": -0.5, "Löwdin_charge_e": -0.04, "I–Si": {"length_Å": 2.467, "ICOHP_eV": -5.26, "ICOBI": 0.92}}], "lowest_and_highest_added_atom_over_the_starting_top_Å": [0.45, 4.14], "mean_distance_to_the_nearest_like_added_atom_Å": {"I": 3.78}, "the_surface's_atoms": [{"atoms": "2 Si, bonded to 1 I of the added atoms", "rise_Å": 0.42, "Bader_charge_e": [-0.35, 0.39], "change_of_Löwdin_charge_e": -0.07, "back_bonds_an_atom": {"before": 3.0, "kept": 3.0}, "kept_back_bonds": {"to": "Si", "length_Å": [2.334, 2.37], "ICOHP_eV": [-5.75, -5.28], "ICOBI": [1.018, 0.885]}}, {"atoms": "2 Si, bonded to 2 I of the added atoms", "rise_Å": -0.34, "Bader_charge_e": [0.32, 0.67], "change_of_Löwdin_charge_e": 0.4, "back_bonds_an_atom": {"before": 3.0, "kept": 2.0, "broken": 1.0}, "kept_back_bonds": {"to": "Si", "length_Å": [2.385, 2.34], "ICOHP_eV": [-5.22, -5.5], "ICOBI": [0.904, 0.894]}}, {"atoms": "2 lifted Si, bonded to 3 I of the added atoms", "rise_Å": 3.56, "Bader_charge_e": [-0.35, 1.36], "change_of_Löwdin_charge_e": 0.13, "back_bonds_an_atom": {"before": 3.0, "kept": 0.0, "broken": 3.0, "new": {"Si": 1.0}}}], "broken_back_bonds_in_the_cell": 6}, "levels_eV": {"about": "The edges are the highest filled and lowest empty levels on the mesh, from the vacuum over the top face. The whole slab's are often states of its untreated back, so the upper half's take only levels with a third or more of their weight above about the starting slab's middle, and can jump by 1 eV or more as a level crosses that share. They are a thin slab's, which may be surface states, and aren't the bulk's ionisation energy or electron affinity.", "edges": {"r²SCAN+rVV10": {"before": {"whole_slab": [-5.34, -4.99], "upper_half": [-5.34, -4.99]}, "after": {"whole_slab": [-5.79, -4.33], "upper_half": [-5.79, -4.33]}}, "HSE06": {"before": {"whole_slab": [-5.5, -4.79], "upper_half": [-5.5, -4.79]}, "after": {"whole_slab": [-6.05, -4.19], "upper_half": [-6.05, -4.19]}}}, "rise_of_the_vacuum_level_over_the_held_atoms'_potential": {"r²SCAN+rVV10": 0.21, "RPBE": 0.2, "rev-vdW-DF2": 0.25, "HSE06": 0.26}}, "other_structures": {"others_that_r²SCAN+rVV10_relaxed_to_within_0.01_to_0.2_eV_a_cell": 0}, "structure": {"about": "Relaxed in r²SCAN+rVV10, in Cartesian Å, and without its 48 deepest atoms.", "cell": [[10.872, 0.0, 0.0], [0.0, 10.872, 0.0], [0.0, 0.0, 29.0]], "added": ["I 3.83 5.01 15.36", "I 9.27 10.45 15.36", "I 1.91 9.01 15.02", "I 7.35 3.58 15.01", "I 4.25 1.18 14.94", "I 9.68 6.62 14.94", "I 6.49 7.15 12.79", "I 1.06 1.71 12.79", "I 7.16 0.72 12.57", "I 1.72 6.16 12.57", "I 9.11 4.41 11.67", "I 3.68 9.85 11.67"], "others": ["Si 10.51 8.77 14.06", "Si 5.07 3.33 14.06", "Si 10.28 8.83 11.56", "Si 4.84 3.40 11.56", "Si 8.58 10.45 10.92", "Si 3.14 5.02 10.92", "Si 5.38 8.23 10.88", "Si 10.81 2.79 10.88", "Si 4.54 1.93 9.65", "Si 9.98 7.37 9.65", "Si 9.54 1.28 9.63", "Si 4.11 6.72 9.63", "Si 6.23 3.63 9.62", "Si 0.80 9.07 9.62", "Si 6.90 9.48 9.62", "Si 1.46 4.05 9.62", "Si 5.48 0.08 8.46", "Si 0.05 5.52 8.45", "Si 8.08 2.68 8.44", "Si 2.64 8.12 8.44", "Si 8.21 8.12 8.28", "Si 2.77 2.68 8.28", "Si 0.01 10.83 8.27", "Si 5.45 5.40 8.27"]}, "beyond_DFT": {"method": "The RPA is exact exchange and the random-phase approximation's correlation on PBEsol's orbitals, in our DFT code, as single points without spin on the r²SCAN+rVV10 structures, and rSE adds renormalised single excitations. The slabs have one shifted k-point, or 2×2 where that needed a large correction, and 10 Å or more of vacuum, and the response a cutoff of 200 eV, with our DFT code's own corrections for the mesh and that cutoff. A 2×2 mesh moved three such energies by at most 2%, and six with large corrections by 1 to 22% (about 0.02 eV at most). 400 eV moved three on Si(100) by about 1%. These values haven't been checked against measurements.", "k_mesh": "1×1", "reaction": "1/2 I₂(g) → I(surface)", "mean_from_the_starting_surface_eV": {"RPA": -1.2, "RPA+rSE": -1.27}}, "run_times": ["r²SCAN+rVV10 relaxation of the starting surface in our DFT code, with other functionals' single points (72 atoms): 426 s on 16 vCPUs (AMD EPYC).", "r²SCAN+rVV10 relaxations of a gas in our DFT code, with other functionals' single points, 8 runs (1 to 5 atoms): 29 to 745 s each on 8 vCPUs (AMD EPYC, Intel Xeon).", "r²SCAN+rVV10 relaxations with the treatment undone, in our DFT code (72 atoms): 481 s on 16 vCPUs (AMD EPYC 9755).", "r²SCAN+rVV10 relaxations of the surfaces that products leave behind, in our DFT code, with other functionals' single points, 3 runs (71 to 80 atoms): 731 to 5,927 s each on 16 vCPUs (AMD EPYC, Intel Xeon).", "HSE06 single points in our DFT code, from r²SCAN+rVV10's states (71 atoms): 52 s on one H200.", "basin hopping on the learned potentials PET-MAD-XS and PET-MAD-S (1.6), 4 runs (84 atoms): 1,189 to 2,152 s each on 16 vCPUs (AMD EPYC, Intel Xeon).", "random changes to structures, with no calculation: 5 s on 4 vCPUs (Intel Xeon).", "relaxations with a learned potential, and not DFT, 3 runs (84 atoms): 2 to 16 s each on one shared H100.", "r²SCAN+rVV10 relaxations of a coverage's candidates in our DFT code, with other functionals' single points (84 atoms): 1,441 s on 16 vCPUs (AMD EPYC).", "HSE06 single points in our DFT code, from r²SCAN+rVV10's states, 2 runs (80 to 84 atoms): 36 to 99 s each on one H100.", "the RPA on PBEsol's orbitals, in our DFT code, 2 runs (2 to 84 atoms): 19 to 58 s each on one H100.", "the RPA on PBEsol's orbitals, in our DFT code (72 atoms): 39 s on one H200."]}